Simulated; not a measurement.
{"formula": "PdInGe", "space_group": "F-43m", "property": "optical response and colour of a metal", "method": {"name": "r²SCAN", "program": "dft", "known_error": "In our tests on 21 metals, its reflectance near 633 nm missed the measured one by 4 percentage points in the median, but by 19 to 28 in copper, TiN and AuAl₂, and in an earlier test by 38 in VN."}, "notes": ["The spectrum is that of independent particles, without local fields or spin–orbit coupling. The free electrons' damping isn't calculated, but taken as 0.1 eV. The transitions between bands are smeared by 0.1 eV, and their lifetimes, which would smooth peaks and dips, are left out.", "A reflectance is a flat surface's at normal incidence, and the colour is that of its mirror reflection in daylight. They and ε are means over polarisations. The film is free-standing and has that mean ε, and the sunlight is AM1.5G. The sphere is far smaller than the wavelength, and a value for a range is a mean over photon energy. The dip is the lowest clear local minimum from 390 to 750 nm, and its place is only rough.", "The lowest plasmon is taken as the first energy at which ε₁ rises through zero with an ε₂ under 2, or under 5 if that zero is sharp. The strongest peak of energy loss can lie far higher. Over 8 eV ε₁ often grazes zero, so the plasmon can be many eV wide, and another zero could have counted. Its energy hasn't been tested against measurement."], "values": {"unscreened_plasma_energy_of_free_electrons_eV": 6.85, "lowest_plasmon_eV": 13.37, "interband_onset_eV": null, "reflectance_percent": {"450 nm": 72, "550 nm": 60, "633 nm": 52, "650 nm": 51}, "permittivity_at_633_nm": {"ε1": 4.6, "ε2": 22}, "dip_in_reflectance": {"wavelength_nm": 680, "reflectance_percent": 51}, "interband_ε2": {"0.5 eV": 20, "0.75 eV": 15, "1 eV": 13, "1.25 eV": 15, "1.5 eV": 16, "2 eV": 23, "3 eV": 10, "5 eV": 5.4}, "colour_CIELAB": {"L*": 82, "a*": -2, "b*": -9, "C*": 10}, "sunlight_absorbed_by_an_opaque_piece_percent": 34, "daylight_through_a_10_nm_film_percent": 15, "absorption_of_a_small_sphere_in_water_um2_per_um3": {"400 to 700 nm": 11, "700 to 1350 nm": 6.8}, "mean_interband_ε2_from_800_to_2500_nm": 15}, "structure": {"cell": {"a": 6.207}, "sites": [["Pd", "4a", 0, 0, 0], ["In", "4c", 0.25, 0.25, 0.25], ["Ge", "4d", 0.75, 0.75, 0.75]], "relaxed_in": "r²SCAN", "starting_structure": "a calculated one from the Open Quantum Materials Database"}, "ground_state": {"method": "r²SCAN", "program": "dft", "energy_above_hull_meV_per_atom": 100, "magnetic_order": "none"}, "notes_on_the_results": {"notes": ["The mean ε₁ first rises through zero at 1.69 eV, but with an ε₂ of 18 that is too damped to count as a plasmon. The lowest zero that is sharp, or has little loss, is the plasmon at 13.37 eV.", "Up to 8 eV, the mean ε₂ of the transitions between bands has local peaks of 29 at 2.3 eV and 7.9 at 6.3 eV. It is already over 1 at 0.3 eV, the lowest energy that is looked at, so no onset is given. A clear window, in which it stays under 1 just above the plasmon, is looked for only where the plasmon lies under 5 eV.", "Between 0.5 and 5 eV, a small sphere of it in water absorbs with its most prominent peak at 4.25 eV, where its cross-section for each volume is 91 μm² per μm³ and ε is −2.9 + 4.9i. The sphere's plasmon needs ε₁ near −3.5 and a small ε₂."]}, "run_times": {"this_property": ["r²SCAN single point with independent-particle optics (3 atoms, 1,024 k-points, 46 bands, k·p interpolation between the k-points): 23 s on 4 vCPUs (AMD EPYC)."]}}